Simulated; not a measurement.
{"formula": "SrIr4B4", "space_group": "P4_2/n", "property": "electric field gradients and quadrupole couplings", "method": {"name": "r²SCAN", "program": "dft", "known_error": "These runs use's own PAW data, which differ from the ground state's."}, "notes": ["The gradients are for atoms at rest. Vzz is the tensor's principal value of largest size. A coupling is the size of eQVzz/h, for the isotope's tabulated quadrupole moment Q (Stone, IAEA, INDC(NDS)-0833, 2021).", "Spin–orbit coupling is left out, which can move the gradients at and beside Ir. In our tests it moved some heavy elements' by next to nothing, and Bi's in Bi₂Se₃ by over half."], "caution": "Some of these results are doubtful; see the notes after them.", "values": {"sites": {"Sr": {"Vzz_1e21_V_per_m2": 6.42, "asymmetry": 0.0, "isotope": "87Sr", "quadrupole_coupling_size_MHz": 47.4, "highest_NQR_line_MHz": 7.9}, "Ir": {"Vzz_1e21_V_per_m2": -11.1, "asymmetry": 0.84, "Vzz_axis": "towards a neighbouring B", "isotope": "191Ir", "quadrupole_coupling_size_MHz": 219, "highest_NQR_line_MHz": 122}, "B": {"Vzz_1e21_V_per_m2": 1.35, "asymmetry": 0.75, "isotope": "11B", "quadrupole_coupling_size_MHz": 1.32, "highest_NQR_line_MHz": 0.719}}}, "structure": {"origin_choice": 2, "cell": {"a": 7.701, "c": 3.95}, "sites": [["Sr", "2a", 0.25, 0.25, 0.25], ["Ir", "8g", 0.0958, 0.6391, 0.146], ["B", "8g", 0.0291, 0.9077, 0.145]], "relaxed_in": "r²SCAN", "starting_structure": "a calculated one from the Alexandria database"}, "ground_state": {"method": "r²SCAN", "program": "dft", "energy_above_hull_meV_per_atom": 0, "magnetic_order": "none"}, "notes_on_the_results": {"notes": ["By Löwdin's projections in the DFT code, Ir's d orbitals hold 7.83 electrons, and dxy + dx²−y² − (dxz + dyz)/2 − dz² is +0.18, with z along the axis of Vzz. These counts move charge from anions to cations, so they compare only between sites with like neighbours, and to about 0.03 electron. A positive imbalance makes Vzz more positive, but uneven p orbitals, which aren't counted, often outweigh it.", "The gradient at Ir is less sure than the known error says.", "At Sr and B, a coarser mesh of k-points may change the gradient by up to a quarter, or by 0.04 × 10²¹ V/m² where it is small.", "Where the asymmetry is near 1, Vzz's sign and axis say little."]}, "run_times": {"this_property": ["r²SCAN single point with electric field gradients (18 atoms, 784 k-points): 74 s on 4 vCPUs (Intel Xeon).", "r²SCAN single point with electric field gradients on a coarser k-mesh as a check (18 atoms, 400 k-points): 60 s on 4 vCPUs (Intel Xeon).", "r²SCAN single point (18 atoms, 400 k-points): 15 s on 16 vCPUs (AMD EPYC).", "Together these used 13 vCPU-minutes."]}}